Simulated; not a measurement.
{"formula": "CaWO4", "space_group": "I4_1/a", "property": "the electronic and static permittivities, Born charges and optical vibrations at Γ", "method": {"name": "the dielectric response, starting from the crystal as relaxed in r²SCAN+rVV10", "program": "our DFT code", "run_in": "r²SCAN+rVV10", "as_run": ["Our DFT code calculated the response to a field by perturbation theory in r²SCAN, and the vibrations at Γ from displacements in r²SCAN+rVV10, for the relaxed crystal."], "by_quantity": ["birefringence: r²SCAN, of the electrons alone, at long wavelengths; in size", "electronic permittivity: r²SCAN", "refractive index: r²SCAN, of the electrons alone, at long wavelengths"], "in_general": "Perturbation theory gives the electronic permittivity and, except in most magnets, the Born charges. Where it can't take the ground state's functional, another stands in. Harmonic vibrations give the ions' part. Against measurements, r²SCAN's electronic permittivity was typically 5% off (HSE06's 2%), at worst 31% high or 66% low, and the top frequency 3%. Across 120 crystals, r²SCAN's static permittivity was typically 4% off below 20, and 21% above. Our DFT code gives the electrons' response and force constants. A repeat uses VASP. Our own scripts take slopes where runs give only forces or Berry phases, impose symmetry and sum rules, find the modes, and apply Gonze and Lee's formulas."}, "notes": ["Our DFT code calculated the response to a field by perturbation theory in r²SCAN, and the vibrations at Γ from displacements in r²SCAN+rVV10, for the relaxed crystal."], "values": {"electronic_permittivity": "3.65 (in r²SCAN)", "static_permittivity": 10.4, "refractive_index": "1.911 (in r²SCAN)", "birefringence": "0.013 (in r²SCAN)", "lowest_optical_vibration_at_Γ_in_cm⁻¹": 84, "highest_vibration_at_Γ_without_the_longitudinal_shift_in_cm⁻¹": 927, "highest_vibration_at_Γ_with_the_longitudinal_shift_in_cm⁻¹": 927}, "structure": {"origin_choice": 2, "cell": {"a": 5.217, "c": 11.263}, "sites": [["Ca", "4a", 0, 0.25, 0.125], ["W", "4b", 0, 0.25, 0.625], ["O", "16f", 0.156, 0.0086, 0.7116]], "relaxed_in": "r²SCAN+rVV10", "starting_structure": "a measured one from the Crystallography Open Database"}, "notes_on_the_results": {"notes": ["Electronic permittivity ε∞, with the ions held: 3.64 in the plane of a and b and 3.69 along c, with a mean of 3.65. Well below the gap and above the vibrations, the mean gives a refractive index of 1.911, and the birefringence is 0.013, with the higher index for a field along c.", "Born charges in e, as means over directions: Ca +2.81, W +4.67, O −1.87 (principal values −3.23, −1.26 and −1.12).", "Static permittivity, with the ions free and the cell held: 11.0 in the plane of a and b and 9.23 along c, with a mean of 10.4. Of the 6.74 that the ions add to the mean, 2.26 comes from the vibration at 210 cm⁻¹ (kinetic energy 82% Ca and 13% W), 1.42 from that at 242 cm⁻¹ (67% O and 32% Ca) and 1.20 from that at 143 cm⁻¹ (95% O). The polar vibrations' mean frequency, weighted by what each adds and taken over inverse squares, is 216 cm⁻¹.", "Optical vibrations at Γ, without the longitudinal shift, run from 84 to 927 cm⁻¹, and number 33. The lowest one's kinetic energy is 84% W and 14% O, and the highest one's 100% O. With the field that a long polar wave brings, the polar vibrations reach 907 cm⁻¹ at most, so the highest frequency is still the 927 of one that isn't polar."]}, "run_times": {"this_calculation": ["Our DFT code, r²SCAN+rVV10 finite-difference Γ-point phonons with their ground state (12 atoms, 75 k-points): 13 min on 16 vCPUs (Intel Xeon).", "Our DFT code, r²SCAN DFPT permittivity and Born charges with their ground state (12 atoms, 75 k-points): 75 s on 16 vCPUs (Intel Xeon).", "Together these used 3.9 vCPU-hours."]}}